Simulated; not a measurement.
{"formula": "Tm3Pt4", "space_group": "R-3", "property": "optical response and colour of a metal", "method": {"name": "r²SCAN", "program": "our DFT code", "known_error": "In our tests on 21 metals, its reflectance near 633 nm missed the measured one by 4 percentage points in the median, but by 19 to 28 in copper, TiN and AuAl₂, and in an earlier test by 38 in VN."}, "notes": ["The spectrum is that of independent particles, without local fields or spin–orbit coupling. The free electrons' damping isn't calculated, but taken as 0.1 eV. The transitions between bands are smeared by 0.1 eV, and their lifetimes, which would smooth peaks and dips, are left out.", "A reflectance is a flat surface's at normal incidence, and the colour is that of its mirror reflection in daylight. They and ε are means over polarisations. The film is free-standing and has that mean ε, and the sunlight is AM1.5G. The sphere is far smaller than the wavelength, and a value for a range is a mean over photon energy.", "The 4f electrons of Tm are held in the core, so every transition from or to them is missing.", "The lowest plasmon is taken as the first energy at which ε₁ rises through zero with an ε₂ under 2, or under 5 if that zero is sharp. The strongest peak of energy loss can lie far higher. Over 8 eV ε₁ often grazes zero, so the plasmon can be many eV wide, and another zero could have counted. Its energy hasn't been tested against measurement.", "The remaining notes are on the crystal's structure and ground state.", "Tm is calculated as trivalent, with its 4f electrons held in the core, so their moment and levels are left out. Its PAW file is pslibrary's, regenerated with an added f projector that was set by agreement with VASP.", "The ground state's values with spin–orbit coupling are our DFT code's without it, plus the changes that VASP finds in r²SCAN, since our DFT code can't add it with our PAW files that hold 4f electrons in the core."], "structure": {"cell": {"a": 12.943, "c": 5.647}, "sites": [["Tm", "18f", 0.0416, 0.2103, 0.237], ["Pt", "3a", 0, 0, 0], ["Pt", "3b", 0, 0, 0.5], ["Pt", "18f", 0.052, 0.2703, 0.7198]], "relaxed_in": "r²SCAN", "starting_structure": "a calculated one from the Materials Project"}, "values": {"unscreened_plasma_energy_of_free_electrons_eV": 3.11, "least_unscreened_plasma_energy_over_polarisations_eV": 3.01, "polarisation_of_plasmon_and_onset": "none, as they are those of the mean ε", "lowest_plasmon_eV": 13.21, "interband_onset_eV": null, "reflectance_percent": {"450 nm": 49, "550 nm": 56, "633 nm": 55, "650 nm": 56}, "permittivity_at_633_nm": {"ε1": -1.8, "ε2": 19}, "interband_ε2": {"0.5 eV": 76, "0.75 eV": 51, "1 eV": 48, "1.25 eV": 36, "1.5 eV": 29, "2 eV": 19, "3 eV": 13, "5 eV": 7.4}, "plasmonic_quality_−ε1/ε2_at_633_nm": 0.1, "colour_CIELAB": {"L*": 79, "a*": -2, "b*": 5, "C*": 6}, "sunlight_absorbed_by_an_opaque_piece_percent": 40, "daylight_through_a_10_nm_film_percent": 24, "width_of_hyperbolic_range_eV": 0.0, "absorption_of_a_small_sphere_in_water_um2_per_um3": {"400 to 700 nm": 17, "700 to 1350 nm": 4.6}, "mean_interband_ε2_from_800_to_2500_nm": 45}, "ground_state": {"method": "r²SCAN", "program": "our DFT code", "energy_above_hull_meV_per_atom": 0, "magnetic_order_without_4f_moments": "none"}, "notes_on_the_results": {"notes": ["The free electrons' plasma energy is 3.11 eV (3.0 across c and 3.3 along c). The mean ε₁ first rises through zero at 0.72 eV, but with an ε₂ of 54 that is too damped to count as a plasmon. The lowest zero that is sharp, or has little loss, is the plasmon at 13.21 eV.", "The mean ε₂ of the transitions between bands is already over 1 at 0.3 eV, the lowest energy that is looked at, so no onset is given. A clear window, in which it stays under 1 just above the plasmon, is looked for only where the plasmon lies under 5 eV.", "At 633 nm, by axis, ε is −4.0 + 19i across c and 2.5 + 19i along c. Depending on the polarisation, it reflects 57% across c and 51% along c, a contrast of 7 points by the unrounded values.", "The absorption of a small sphere of it in water has no strong, clear peak between 0.5 and 5 eV, but rises to 65 μm² per μm³ by 5 eV. The sphere's plasmon needs ε₁ near −3.5 and a small ε₂.", "From 0.68 eV to 1.14 eV, ε₁ is negative for one polarisation and positive for another, and that is the widest of several such stretches. But to count as hyperbolic it has to be larger in size than ε₂ in both, and no such range is 0.05 eV wide. Within that stretch it comes nearest at 0.91 eV, where ε is 5.5 + 50i across c and −6.7 + 56i along c."]}, "run_times": {"this_property": ["Our DFT code, r²SCAN single point with independent-particle optics (14 atoms, 256 k-points, 149 empty bands): 19 min on 16 vCPUs (AMD EPYC)."]}}